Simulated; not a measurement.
{"formula": "TiNb3O6", "space_group": "R-3", "property": "a calculation that gave no result", "of": {"calculation": "a search for hops in a learned potential", "settings": {"ion": "O", "by": "interstitial"}}, "method": {"name": "a search for hops in a learned potential, for the crystal as relaxed in r²SCAN+U (U = 1.4 eV on Ti)", "program": "UPET 0.3.1, and the DFT code"}, "notes": ["The remaining notes are on the crystal's structure and ground state.", "In our tests on oxides, the gap in r²SCAN with a U missed measured ones by 0.5 eV on average, and was about as often too wide as too narrow."], "caution": "Some of these results are doubtful; see the notes after them.", "structure": {"cell": {"a": 7.934, "c": 14.419}, "sites": [["Ti", "6c", 0, 0, 0.2265], ["Nb", "18f", 0.0213, 0.2168, 0.4223], ["O", "18f", 0.027, 0.2062, 0.6733], ["O", "18f", 0.0771, 0.2376, 0.1665]], "relaxed_in": "r²SCAN+U (U = 1.4 eV on Ti)", "starting_structure": "a calculated one from the Materials Project"}, "ground_state": {"method": "r²SCAN+U", "program": "dft", "energy_above_hull_meV_per_atom": 0, "magnetic_order": "none"}, "notes_on_the_results": {"notes": ["No barrier is given for interstitial O, since the search in the learned potential failed to reach the saddle of a hop that may decide the barrier, and a second search, in PET-OMat, gave no sound path either. So DFT had no sound path to calculate. The search ran in the learned potential PET-MAD, in a supercell of 80 atoms that repeats every 10.3 Å, with the crystal's lattice held. The interstitial and its saddles were then relaxed again in a cell of 320 atoms (15.9 Å), whose energies are given. The potential has no notion of charge. The interstitial can rest in several forms. The lowest turned up only along one of the paths, and is at (0.67, 0.33, 0.33), with 2 Ti at 1.80 Å (2 atoms of Ti have moved up to 1.5 Å). Form A, which is 0.48 eV higher, is at (0.67, 0.33, 0.33), with 1 Ti at 1.64 Å (1 atom of Ti has moved 1.5 Å). Form B, which is 0.48 eV higher, is at (0.53, 0.25, 0.37), with 1 Ti at 1.70 Å and 1 Nb at 2.31 Å (1 atom of Ti has moved 1.2 Å). Energies are counted from the interstitial's lowest form. The interstitial's lowest hops are one from form A to form B, of 0.98 Å, with its saddle at 1.84 eV; one from form A to form B, in which 2 atoms move together, by 4.32 and 2.93 Å, at 2.32 eV; one from form B to form B, in which 2 atoms move together, by 3.96 and 2.96 Å, at 2.39 eV; one from form A to form B, in which 2 atoms move together, by 4.05 and 2.80 Å, at 3.37 eV. Of 40 candidate hops, 7 were followed to a saddle, and 3 of those proved to be several hops in a row. As the potential relaxes them, without DFT, the hops that it followed to a saddle cross the crystal in all three directions at 2.32 eV, which is at best an upper limit. That figure doesn't count as a value. Halfway along, and roughly relaxed by the potential in the smaller cell, 2 hops whose saddles weren't reached lie at 0.74 eV (though its saddle is probably over 0.88) and 2.03 eV. The search broke down there, so that is no result. The search was then repeated with PET-OMat as the potential. As the potential relaxes them, without DFT, the hops that it followed to a saddle cross the crystal in all three directions at 1.73 eV, which is at best an upper limit. That figure doesn't count as a value. Halfway along, and roughly relaxed by the potential in the smaller cell, one hop whose saddle wasn't reached lies at 2.75 eV. The search broke down there, so that is no result. Its band had its highest image at 18.94 eV when given up, which is no result either. Every barrier, place, length and energy here, but the perfect crystal's, comes from structures that the learned potential relaxed and DFT didn't. Fixed settings of the search for hops, unless a run says otherwise: BFGS relaxes the defect's forms to 0.015 eV/Å or for 150 steps, whichever comes first. A band starts with 5 to 9 images between its ends, and has springs of 1 eV/Å² and the improved tangent. FIRE moves it to 0.3 eV/Å or for 25 steps, and then, with its top image climbing and looser limits for the others, to 0.04 eV/Å or for 80 steps. A band that passes a resting place is split there. A top image that hasn't settled is then moved on its own, by BFGS. A hop is given up if its ends relax to other places, if over 0.12 eV/Å is left on its top image, or if an atom jumps over 2.2 Å between images. In a larger cell BFGS relaxes each form and saddle to 0.01 eV/Å or for 110 steps, with a saddle kept from moving along its band. Any band still running 120 minutes into the search is stopped, and so is any relaxation at 180 minutes. Within one search, any second potential only recalculates the energies, with no atom moved, and its figures aren't given here.", "In hindsight, the atoms don't move in step in the hop whose moves are 3.96 and 2.96 Å, though they're said to move together. At the top of its path, at least one of them has under a third of the fastest one's pace, for the length of its move."]}, "run_times": {"this_calculation": ["The learned potential PET-MAD, relaxations and nudged elastic bands for an interstitial's hops (81 atoms, at least 7 paths, minima and saddles relaxed again with 321 atoms): 2.1 h on 16 vCPUs (Intel Xeon).", "The learned potential PET-OMat, relaxations and nudged elastic bands for an interstitial's hops (81 atoms, at least 2 paths, minima and saddles relaxed again with 321 atoms): 27 min on 16 vCPUs (Intel Xeon).", "Together these used 41 vCPU-hours."]}}